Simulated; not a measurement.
{"formula": "BiSbTe", "space_group": "Pnma", "property": "phonon spectrum", "method": {"name": "harmonic phonons by finite displacements in r²SCAN+rVV10", "program": "The DFT code for the forces and phonopy 4.13 for the interpolation, with our own scripts for the force constants and sums", "known_error": "In our tests on crystals that r²SCAN makes metals without moments, the entropy at 298 K was typically 2% from the measured one and at worst 13% too low (13 crystals), the highest optical frequency at Γ, without any longitudinal shift, typically 4% and at worst 14% (14), and the zone's boundary wasn't tested."}, "notes": ["The force constants are from frozen waves at 8 distinct wavevectors, on a superlattice that is at least 8 Å across. The softest waves were calculated again with more k-points.", "The electrons are smeared by 0.15 eV, which weakens any anomaly that comes from the Fermi surface.", "On a superlattice under 10 Å across the displacements may be off by 5% or more, since it has few of the long waves on which they rest.", "The sums over the modes are given whether or not the crystal survives to each temperature, and leave out anharmonicity, thermal expansion and the electrons' part.", "The k-points can move a metal's low modes far: in our tests a denser mesh raised one by half in one metal, and made a large imaginary one real in another.", "An instability that the Fermi surface causes between the calculated wavevectors could be missed, as could a weak one to a uniform strain.", "The Debye temperature is that of a Debye spectrum with the same mean frequency, and can lie far from the usual one, which rests on the sound waves.", "The dispersion's lines are in the reciprocal axes of the conventional cell, and run from Γ up to the wave that doubles the primitive cell. A point with * is interpolated, which is least sure for the lowest branches, and can make a real mode imaginary. On a superlattice under 10 Å across, a low mode with * can be off by half or more, as one was in our test of HfVGe.", "Wavevectors q are in the reciprocal axes of the conventional cell.", "The vibrations are calculated without spin–orbit coupling, which can shift them with such heavy atoms."], "caution": "Some of these results are doubtful; see the notes after them.", "structure": {"cell": {"a": 8.396, "b": 4.266, "c": 11.088}, "sites": [["Bi", "4c", 0.1492, 0.25, 0.2235], ["Sb", "4c", 0.1145, 0.25, 0.4924], ["Te", "4c", 0.085, 0.25, 0.8487]], "relaxed_in": "r²SCAN+rVV10", "starting_structure": "a calculated one from the Alexandria database"}, "values": {"has_imaginary_modes": false, "highest_frequency_cm-1": 173, "optical_frequencies_at_gamma_cm-1": [23, 28, 31, 40, 43, 43, 48, 49, 49, 52, 53, 57, 68, 72, 74, 80, 82, 84, 88, 100, 101, 117, 121, 129, 131, 131, 132, 135, 145, 152, 153, 172, 173], "frequencies_at_zone_boundary_cm-1": {"q = (0, 0, 1/2)": [18, 18, 20, 20, 28, 28, 42, 42, 42, 42, 46, 46, 54, 54, 66, 66, 71, 71, 84, 84, 85, 85, 101, 101, 119, 119, 129, 129, 132, 132, 142, 142, 153, 153, 172, 172], "q = (1/2, 0, 0)": [24, 24, 29, 29, 34, 34, 37, 37, 43, 43, 46, 46, 54, 54, 63, 63, 73, 73, 78, 78, 104, 104, 107, 107, 125, 125, 128, 128, 133, 133, 141, 141, 153, 153, 173, 173], "q = (1/2, 0, 1/2)": [25, 25, 31, 31, 33, 33, 38, 38, 43, 43, 44, 44, 57, 57, 61, 61, 73, 73, 79, 79, 106, 106, 107, 107, 126, 126, 126, 126, 134, 134, 141, 141, 153, 153, 172, 172], "q = (0, 1/2, 1/2)": [36, 36, 44, 44, 47, 47, 49, 49, 54, 54, 59, 59, 60, 60, 69, 69, 69, 69, 84, 84, 93, 93, 106, 106, 122, 122, 127, 127, 132, 132, 135, 135, 154, 154, 154, 154], "q = (0, 1/2, 0)": [36, 36, 44, 44, 47, 47, 50, 50, 53, 53, 60, 60, 61, 61, 65, 65, 72, 72, 85, 85, 93, 93, 106, 106, 122, 122, 127, 127, 131, 131, 136, 136, 154, 154, 154, 154], "q = (1/2, 1/2, 1/2)": [41, 41, 41, 41, 49, 49, 49, 49, 58, 58, 58, 58, 64, 64, 64, 64, 75, 75, 75, 75, 114, 114, 114, 114, 116, 116, 116, 116, 133, 133, 133, 133, 154, 154, 154, 154], "q = (1/2, 1/2, 0)": [41, 41, 41, 41, 51, 51, 51, 51, 56, 56, 56, 56, 65, 65, 65, 65, 75, 75, 75, 75, 113, 113, 113, 113, 117, 117, 117, 117, 133, 133, 133, 133, 154, 154, 154, 154]}, "dispersion_cm-1": {"(ζ, 0, 0)": {"ζ = 0": [0, 0, 0, 23, 27, 31, 40, 43, 43, 48, 49, 49, 52, 53, 57, 68, 72, 74, 80, 82, 84, 88, 100, 101, 117, 121, 129, 131, 131, 132, 135, 145, 152, 153, 173, 173], "ζ = 1/4*": [13, 16, 22, 29, 30, 35, 37, 40, 42, 43, 46, 49, 54, 56, 56, 70, 70, 74, 80, 82, 89, 95, 111, 112, 114, 117, 129, 129, 131, 135, 138, 145, 153, 153, 173, 173], "ζ = 1/2": [24, 24, 29, 29, 34, 34, 37, 37, 43, 43, 46, 46, 54, 54, 63, 63, 73, 73, 78, 78, 104, 104, 107, 107, 125, 125, 128, 128, 133, 133, 141, 141, 153, 153, 173, 173]}, "(0, ζ, 0)": {"ζ = 0": [0, 0, 0, 23, 27, 31, 40, 43, 43, 48, 49, 49, 52, 53, 57, 68, 72, 74, 80, 82, 84, 88, 100, 101, 117, 121, 129, 131, 131, 132, 135, 145, 152, 153, 173, 173], "ζ = 1/4*": [22, 32, 35, 37, 41, 44, 49, 50, 51, 53, 57, 57, 58, 63, 64, 67, 69, 71, 74, 74, 106, 109, 109, 111, 111, 112, 118, 119, 130, 131, 134, 137, 155, 155, 162, 162], "ζ = 1/2": [36, 36, 44, 44, 47, 47, 50, 50, 53, 53, 60, 60, 61, 61, 65, 65, 72, 72, 85, 85, 93, 93, 106, 106, 122, 122, 127, 127, 131, 131, 136, 136, 154, 154, 154, 154]}, "(0, 0, ζ)": {"ζ = 0": [0, 0, 0, 23, 27, 31, 40, 43, 43, 48, 49, 49, 52, 53, 57, 68, 72, 74, 80, 82, 84, 88, 100, 101, 117, 121, 129, 131, 131, 132, 135, 145, 152, 153, 173, 173], "ζ = 1/4*": [10, 11, 16, 23, 25, 30, 41, 42, 43, 44, 48, 49, 53, 53, 62, 67, 70, 74, 81, 83, 85, 87, 100, 101, 118, 120, 129, 130, 131, 132, 138, 144, 153, 153, 172, 172], "ζ = 1/2": [18, 18, 20, 20, 28, 28, 42, 42, 42, 42, 46, 46, 54, 54, 66, 66, 71, 71, 84, 84, 85, 85, 101, 101, 119, 119, 129, 129, 132, 132, 142, 142, 153, 153, 172, 172]}}, "density_of_states": {"bin_width_cm-1": 10, "percent_of_modes": [0, 1, 3, 9, 12, 12, 10, 8, 2, 2, 5, 11, 5, 10, 1, 8, 2, 1]}, "mean_frequency_cm-1": 87, "mean_frequency_by_element_cm-1": {"Bi": 68, "Sb": 106, "Te": 87}, "debye_temperature_of_the_mean_frequency_K": 167, "widest_gap_cm-1": 7, "branch_groups": [{"branches": 32, "range_cm-1": [0, 145], "kinetic_energy_percent": {"Bi": 37, "Te": 37, "Sb": 25}}, {"branches": 4, "range_cm-1": [152, 173], "kinetic_energy_percent": {"Sb": 100}}], "zero_point_energy_meV_per_atom": 16.2, "vibrational_free_energy_meV_per_atom": {"50 K": 14, "100 K": 4, "200 K": -30, "298 K": -76, "600 K": -263, "1000 K": -571}, "vibrational_entropy_J_per_K_mol_atoms": {"50 K": 11.5, "100 K": 24.4, "200 K": 40.4, "298 K": 50.1, "600 K": 67.3, "1000 K": 80.0}, "isochoric_heat_capacity_J_per_K_mol_atoms": {"50 K": 15.3, "100 K": 21.5, "200 K": 24.0, "298 K": 24.5, "600 K": 24.8, "1000 K": 24.9}, "isochoric_specific_heat_at_298_K_J_per_g_K": 0.16, "mean_on_site_force_constant_N_per_m": {"Bi": 73, "Sb": 99, "Te": 64}, "rms_displacement_along_one_axis_at_298_K_Å": {"Bi": 0.127, "Sb": 0.124, "Te": 0.119}, "rms_displacement_along_one_axis_at_0_K_Å": {"Bi": 0.039, "Sb": 0.043, "Te": 0.043}, "rms_displacement_by_axis_at_298_K_Å": {"Bi": {"a": 0.124, "b": 0.121, "c": 0.135}, "Sb": {"a": 0.131, "b": 0.112, "c": 0.127}, "Te": {"a": 0.114, "b": 0.104, "c": 0.136}}}, "ground_state": {"method": "r²SCAN+rVV10", "program": "dft", "energy_above_hull_meV_per_atom": 64, "magnetic_order": "none"}, "notes_on_the_results": {"notes": ["The zone's boundary is listed only where a wave doubles the cell. The softest mode there has 58% of its kinetic energy on Bi, 27% on Te and 14% on Sb, and moves the atoms mostly along a. Bi moves furthest.", "It's calculated as a metal, without LO–TO splitting, so if the real crystal has a gap, the top of each band of modes may be too low.", "The remaining notes are on the crystal's structure and ground state.", "The ground state's bands, in r²SCAN+rVV10, touch or overlap only slightly, and that functional can close a real gap.", "Spin–orbit coupling takes the ground state's density of states at the Fermi level from 0.02 to 0.05 per eV per atom."]}, "run_times": {"this_property": ["r²SCAN+rVV10 single point, 58 runs: from 18 s (12 atoms, 192 k-points) to 3.1 min (24 atoms, 192 k-points) on 16 vCPUs (AMD EPYC), summing to 72 min.", "phonopy, phonon spectrum and thermal properties from given force constants (12 atoms): 2 s on 4 vCPUs (AMD EPYC).", "phonopy, phonon density of states from given force constants (12 atoms): 2 s on 4 vCPUs (AMD EPYC).", "phonopy, phonon dispersion from given force constants (12 atoms): 2 s on 4 vCPUs (AMD EPYC).", "Together these used 19 vCPU-hours."]}}